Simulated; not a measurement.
{"formula": "Cu3Ag", "space_group": "C2/m", "property": "electric field gradients and quadrupole couplings", "method": {"name": "r²SCAN", "program": "dft", "known_error": "In our tests on 74 crystals, 83 quadrupole couplings of various elements lay typically 10% from the measured ones, and within 25% four times in five, though small ones can be far off."}, "notes": ["The gradients are for atoms at rest. Vzz is the tensor's principal value of largest size. A coupling is the size of eQVzz/h, for the isotope's tabulated quadrupole moment Q (Stone, IAEA, INDC(NDS)-0833, 2021). A site's number counts its element's sites in the structure's order."], "caution": "Some of these results are doubtful; see the notes after them.", "values": {"sites": {"Cu1": {"Vzz_1e21_V_per_m2": -0.55, "asymmetry": 0.22, "Vzz_axis": "at 34° to its shortest bond (to Cu)", "isotope": "63Cu", "quadrupole_coupling_size_MHz": 2.92, "highest_NQR_line_MHz": 1.47}, "Cu2": {"Vzz_1e21_V_per_m2": 0.26, "asymmetry": 0.27, "Vzz_axis": "at 36° to its shortest bond (to Cu)", "isotope": "63Cu", "quadrupole_coupling_size_MHz": 1.37, "highest_NQR_line_MHz": 0.693}, "Cu3": {"Vzz_1e21_V_per_m2": 0.5, "asymmetry": 0.61, "Vzz_axis": "at 66° to its shortest bond (to Cu)", "isotope": "63Cu", "quadrupole_coupling_size_MHz": 2.69, "highest_NQR_line_MHz": 1.42}, "Ag": {"Vzz_1e21_V_per_m2": 0.54, "asymmetry": 0.71}}}, "structure": {"cell": {"a": 9.378, "b": 2.723, "c": 8.761, "beta": 112.24}, "sites": [["Cu", "4i", 0.1068, 0, 0.1444], ["Cu", "4i", 0.1625, 0, 0.6979], ["Cu", "4i", 0.366, 0, 0.0799], ["Ag", "4i", 0.3963, 0, 0.5891]], "relaxed_in": "r²SCAN", "starting_structure": "a calculated one from the Open Quantum Materials Database"}, "ground_state": {"method": "r²SCAN", "program": "dft", "energy_above_hull_meV_per_atom": 75, "magnetic_order": "none"}, "notes_on_the_results": {"notes": ["At Cu1, a coarser mesh of k-points changes the gradient by 9%.", "At Cu2, a coarser mesh of k-points changes the gradient by 18%.", "At Cu3, a coarser mesh of k-points changes the gradient by 11%.", "By Löwdin's projections, Cu1's d orbitals hold 9.81 electrons, and dxy + dx²−y² − (dxz + dyz)/2 − dz² is 0.00, with z along the axis of Vzz; Cu2's d orbitals hold 9.83 electrons, and dxy + dx²−y² − (dxz + dyz)/2 − dz² is 0.00, with z along the axis of Vzz; Cu3's d orbitals hold 9.81 electrons, and dxy + dx²−y² − (dxz + dyz)/2 − dz² is −0.01, with z along the axis of Vzz. These counts move charge from anions to cations, so they compare only between sites with like neighbours, and to about 0.03 electron. A positive imbalance makes Vzz more positive, but uneven p orbitals, which aren't counted, often outweigh it.", "At Ag, a coarser mesh of k-points may change the gradient by up to a quarter, or by 0.04 × 10²¹ V/m² where it is small.", "The remaining notes are on the crystal's structure and ground state.", "Another structure of this formula, one from OQMD in space group P4/nmm, lies 18 meV per atom below the crystal."]}, "run_times": {"this_property": ["r²SCAN single point with electric field gradients, 2 runs (8 atoms): 28 s (2,100 k-points) and 51 s (4,056 k-points) on 16 vCPUs (AMD EPYC).", "r²SCAN single point (8 atoms, 900 k-points): 24 s on 16 vCPUs (AMD EPYC).", "Together these used 27 vCPU-minutes."]}}